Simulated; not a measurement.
{"formula": "NH4PdCl3", "space_group": "P-4m2", "property": "Bader charges", "method": {"name": "r²SCAN, with Bader's analysis of the density", "program": "our DFT code", "known_error": "In our tests on over 100 crystals, our DFT code's and VASP's mean charges of an element differed by 0.01 e in the median, and by about 0.3 e at most, in perchlorates, where our DFT code's match a calculation with all the electrons."}, "notes": ["A Bader charge is not an oxidation state: in a salt it's usually smaller, and in an alloy it also counts how the atoms share the space.", "Our own script averages the atoms' charges, and gives any maximum of the density on a bond between two like atoms of a non-metal or metalloid to those atoms.", "The remaining notes are on the crystal's structure and ground state.", "r²SCAN can choose the wrong magnetic order, or give one to a crystal that really has none."], "caution": "The crystal's structure or ground state is in some doubt; see the notes after the results.", "values": {"mean_charges_e": {"N": -1.13, "H": 0.49, "Pd": 0.81, "Cl": -0.55}, "mean_basin_volumes_Å3": {"N": 14.9, "H": 3.0, "Pd": 15.0, "Cl": 26.6}}, "structure": {"cell": {"a": 4.969, "c": 4.924}, "sites": [["N", "1a", 0, 0, 0], ["H", "4j", 0.1682, 0, 0.1209], ["Pd", "1c", 0.5, 0.5, 0.5], ["Cl", "1b", 0.5, 0.5, 0], ["Cl", "2g", 0, 0.5, 0.5135]], "relaxed_in": "r²SCAN", "starting_structure": "a calculated one from the Alexandria database"}, "ground_state": {"method": "r²SCAN", "program": "our DFT code", "energy_above_hull_meV_per_atom": 12, "magnetic_order": "antiferromagnetic"}, "notes_on_the_results": {"notes": ["The remaining notes are on the crystal's structure and ground state.", "Without a U, the gap in r²SCAN of a compound with moments on an open d shell can be several times too narrow."]}, "run_times": {"this_property": ["Our DFT code, r²SCAN single point with Bader charges (18 atoms, 192 k-points, spin-polarised): 29 s on 16 vCPUs (Intel Xeon)."]}}